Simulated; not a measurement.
{"formula": "Sc3P2", "space_group": "Pnma", "property": "relaxed structure and formation energy", "method": {"name": "r²SCAN", "program": "dft", "known_error": "On compounds other than oxides and halides in our tests, it missed measured formation enthalpies by 0.06 eV per atom and volumes by 1.6% on average. Its competing phases and elements may have used any of our builds. Put on one zero, their energies agreed within 0.13 meV per atom in nine of ten, but about one magnetic run in fifty ended in another state."}, "notes": ["A learned potential took the relaxation's first steps, and DFT finished it. No distortion of lower symmetry was looked for, except any that an order of spins or orbitals brings, so the crystal may be unstable against one.", "The hull is built from a list of measured and predicted phases of these elements, in the same method. Most of those were relaxed by a learned potential and then loosely by DFT, which in a few left the potential's cell as it was.", "In our tests the cohesive energies of 22 transition metals missed by 0.4 eV per atom on average, and a compound carries its elements' errors in proportion.", "The states at the Fermi level are averaged over about 0.1 eV.", "A label such as Sc1 counts that element's sites, in the structure's order.", "The formation energy is relative to hcp Sc (ferromagnetic in r²SCAN, unlike the real metal; the moments lower that metal by about 40 meV per Sc atom) and black P (measured enthalpies usually start from red P or else from white P, which lies higher)."], "values": {"formation_energy_eV_per_atom": -1.425, "energy_above_hull_meV_per_atom": 0, "cohesive_energy_eV_per_atom": 5.2, "band_gap_eV": 0.0, "states_at_fermi_level_per_eV_per_atom": 0.51, "unenhanced_sommerfeld_coefficient_mJ_per_K2_per_mol_of_atoms": 1.21, "density_g_per_cm3": 3.46, "volume_Å3_per_atom": 18.9, "magnetic_order": "none", "dimensions_of_bonding": 3, "is_polar": false, "nearest_neighbours_Å": {"Sc–P": 2.6}, "neighbours": {"Sc1": "5 P at 2.65 to 3.03 Å and 9 Sc at 3.24 to 3.53 Å", "Sc2": "5 P (2 at 2.60, 1 at 2.69 and 2 at 2.77 Å) and 8 Sc at 3.04 to 3.56 Å", "Sc3": "5 P (2 at 2.61 and 3 at 2.74 Å) and 7 Sc at 3.04 to 3.50 Å", "P1": "8 Sc at 2.60 to 3.03 Å", "P2": "7 Sc at 2.61 to 2.74 Å"}, "lowest_mixture_of_other_formulas": [{"formula": "Sc5P3", "space_group": "Pnma", "share_of_atoms": 0.8, "formation_energy_eV_per_atom": -1.327, "structure_is_by_analogy": true}, {"formula": "ScP", "space_group": "Fm-3m", "share_of_atoms": 0.2, "formation_energy_eV_per_atom": -1.693, "structure_is_from": "the Materials Project"}], "energy_above_that_mixture_meV_per_atom": -24}, "structure": {"cell": {"a": 6.948, "b": 3.773, "c": 14.422}, "sites": [["Sc", "4c", 0.0082, 0.25, 0.1033], ["Sc", "4c", 0.1625, 0.25, 0.723], ["Sc", "4c", 0.3645, 0.25, 0.9316], ["P", "4c", 0.1273, 0.25, 0.2941], ["P", "4c", 0.2557, 0.25, 0.5421]], "relaxed_in": "r²SCAN", "before_relaxation": {"source": "a calculated one from the Materials Project", "space_group": "Pnma", "cell": {"a": 6.96, "b": 3.778, "c": 14.443}, "sites": [["Sc", "4c", 0.0085, 0.25, 0.1031], ["Sc", "4c", 0.1625, 0.25, 0.7232], ["Sc", "4c", 0.3645, 0.25, 0.9315], ["P", "4c", 0.1273, 0.25, 0.294], ["P", "4c", 0.2553, 0.25, 0.542]]}}, "notes_on_the_results": {"notes": ["Through its 5 P, Sc1 shares edges with 9 Sc, and corners with 14 Sc (Sc–P–Sc 91 to 156°). Through its 5 P, Sc2 shares a face with 1 Sc, edges with 9 Sc, and corners with 13 Sc (Sc–P–Sc 121 to 154°). Through its 5 P, Sc3 shares a face with 1 Sc, edges with 8 Sc, and corners with 13 Sc (Sc–P–Sc 121 to 156°).", "Learned potentials relaxed some other structures of this formula and put them higher, and DFT didn't calculate them. The nearest is in space group P4/m, and is estimated to lie about 65 meV per atom higher.", "The relaxed crystal is itself among the listed phases, one from the Materials Project, and the Materials Project or the COD lists a sample in its space group.", "No lower state came from starting with parallel or opposed spins."]}, "run_times": {"relaxation_and_ground_state": ["r²SCAN single point, 2 runs (20 atoms): 15 s (100 k-points, light settings) and 35 s (24 k-points, spin-polarised) on 4 vCPUs (AMD EPYC).", "r²SCAN single point, 11 runs (20 atoms): from 8 s to 28 s (both of those: 100 k-points, spin-polarised, light settings) on 16 vCPUs (AMD EPYC), summing to 3.0 min.", "r²SCAN relaxation (20 atoms, 96 k-points, 5 steps): 13 s on 16 vCPUs (AMD EPYC).", "r²SCAN single point with band energies (20 atoms, 112 k-points, bands at 142 k-points): 17 s on 16 vCPUs (AMD EPYC).", "Together these used 59 vCPU-minutes."]}}